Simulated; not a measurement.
{"formula": "Ag3MnBr8", "space_group": "C2/m", "property": "band gap", "method": {"name": "HSE06, without phonons or spin–orbit coupling", "program": "dft", "known_error": "We have no test on such magnets, and in our tests on 44 magnetic insulators of 3d metals HSE06 missed the measured gap by 0.7 eV on average."}, "notes": ["Whether the gap is direct is judged in the zone of the magnetic cell, which is twice as large as the crystal's primitive cell and folds its bands.", "HSE06 can hold up moments and open a false gap in a compound that is really a metal, as many with one d electron or a mixed valence are.", "The remaining notes are on the crystal's structure and ground state.", "r²SCAN+U+rVV10 can choose the wrong magnetic order, or give one to a crystal that really has none."], "caution": "The crystal's structure or ground state is in some doubt; see the notes after the results.", "structure": {"cell": {"a": 13.799, "b": 7.502, "c": 7.145, "beta": 118.55}, "sites": [["Ag", "2a", 0, 0, 0], ["Ag", "4f", 0.25, 0.25, 0.5], ["Mn", "2b", 0, 0.5, 0], ["Br", "4i", 0.2587, 0, 0.2555], ["Br", "4i", 0.2671, 0, 0.7776], ["Br", "8j", 0.0055, 0.2451, 0.7511]], "relaxed_in": "r²SCAN+U+rVV10 (U = 1.7 eV on Mn)", "starting_structure": "a calculated one from the Alexandria database"}, "values": {"band_gap_eV": 0.28, "gap_type": "indirect", "least_direct_gap_eV": 0.66, "sizes_of_the_largest_moments_within_atomic_spheres_μB": {"Mn": 4.53, "Ag": 0.31, "Br": 0.26}}, "ground_state": {"method": "r²SCAN+U+rVV10", "program": "dft", "energy_above_hull_meV_per_atom": 18, "band_gap_eV": 0.0, "magnetic_order": "antiferromagnetic"}, "notes_on_the_results": {"notes": ["The remaining notes are on the crystal's structure and ground state.", "The crystal's relaxation moved far from the starting structure.", "The crystal comes out as a metal with its U, which suits insulators: a U favours moments, and an order of charges or orbitals that would open a gap can be missed."]}, "run_times": {"this_property": ["HSE06 single point with band energies, 3 runs (24 atoms, 24 k-points, spin-polarised): from 95 s (bands at 5 k-points) to 3.2 min (bands at 6 k-points) on 32 vCPUs (Intel Xeon), summing to 6.5 min.", "PBEsol+U single point, 2 runs (24 atoms, 4 k-points, spin-polarised): 9 to 22 s each on 4 vCPUs (Intel Xeon).", "PBEsol+U search for the lowest filling of the orbitals (24 atoms, 4 k-points, spin-polarised, light settings): 53 s on 4 vCPUs (Intel Xeon).", "Together these used 3.6 vCPU-hours."]}}